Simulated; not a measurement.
{"formula": "SrCr2O4", "space_group": "Pmmn", "property": "electric field gradients and quadrupole couplings", "method": {"name": "r²SCAN+U (U = 1 eV on Cr)", "program": "dft", "known_error": "In our tests on 74 crystals, none a known magnet or with a U, 83 quadrupole couplings lay typically 10% from the measured ones, but small ones can be far off, and in four salts with nearly degenerate d orbitals Fe's Mössbauer splittings were mostly 1.6 to 3 times too large."}, "notes": ["The gradients are for atoms at rest. Vzz is the tensor's principal value of largest size. A coupling is the size of eQVzz/h, for the isotope's tabulated quadrupole moment Q (Stone, IAEA, INDC(NDS)-0833, 2021). A site's number counts its element's sites in the structure's order.", "The remaining notes are on the crystal's structure and ground state.", "In our tests on oxides, the gap in r²SCAN with a U missed measured ones by 0.5 eV on average, and was about as often too wide as too narrow.", "r²SCAN+U can choose the wrong magnetic order, or give one to a crystal that really has none."], "caution": "The crystal's structure or ground state is in some doubt; see the notes after the results.", "values": {"sites": {"Sr1": {"Vzz_1e21_V_per_m2": -13.7, "asymmetry": 0.43, "isotope": "87Sr", "quadrupole_coupling_size_MHz": 101, "highest_NQR_line_MHz": 16.6}, "Sr2": {"Vzz_1e21_V_per_m2": -15.2, "asymmetry": 0.49, "isotope": "87Sr", "quadrupole_coupling_size_MHz": 112, "highest_NQR_line_MHz": 18.3}, "Cr1": {"Vzz_1e21_V_per_m2": 2.64, "asymmetry": 0.75, "isotope": "53Cr", "quadrupole_coupling_size_MHz": 9.58, "highest_NQR_line_MHz": 5.22}, "Cr2": {"Vzz_1e21_V_per_m2": -2.51, "asymmetry": 0.24, "isotope": "53Cr", "quadrupole_coupling_size_MHz": 9.11, "highest_NQR_line_MHz": 4.6}, "O1": {"Vzz_1e21_V_per_m2": -1.64, "asymmetry": 0.1, "Vzz_axis": "at 52° to its shortest bond (to Cr)", "isotope": "17O", "quadrupole_coupling_size_MHz": 1.02, "highest_NQR_line_MHz": 0.304}, "O2": {"Vzz_1e21_V_per_m2": -1.84, "asymmetry": 0.43, "Vzz_axis": "at 51° to its shortest bond (to Cr)", "isotope": "17O", "quadrupole_coupling_size_MHz": 1.14, "highest_NQR_line_MHz": 0.33}, "O3": {"Vzz_1e21_V_per_m2": -0.89, "asymmetry": 0.38, "isotope": "17O", "quadrupole_coupling_size_MHz": 0.553, "highest_NQR_line_MHz": 0.162}}}, "structure": {"origin_choice": 2, "cell": {"a": 5.88, "b": 11.648, "c": 5.133}, "sites": [["Sr", "2a", 0.25, 0.25, 0.1387], ["Sr", "2b", 0.25, 0.75, 0.4557], ["Cr", "4c", 0, 0, 0], ["Cr", "4e", 0.25, 0.0068, 0.5036], ["O", "4e", 0.25, 0.0915, 0.8346], ["O", "4e", 0.25, 0.5849, 0.1731], ["O", "8g", 0.003, 0.594, 0.6662]], "relaxed_in": "r²SCAN+U (U = 1 eV on Cr)", "starting_structure": "a measured one from the Crystallography Open Database"}, "ground_state": {"method": "r²SCAN+U", "program": "dft", "energy_above_hull_meV_per_atom": 0, "magnetic_order": "antiferromagnetic"}, "notes_on_the_results": {"notes": ["By Löwdin's projections, O1's p orbital along the axis of Vzz holds 1.71 electrons, and the two across it 1.67 each on average; O2's p orbital along the axis of Vzz holds 1.71 electrons, and the two across it 1.67 each on average; O3's p orbital along the axis of Vzz holds 1.69 electrons, and the two across it 1.67 each on average. These counts move charge from anions to cations, so they compare only between sites with like neighbours, and to about 0.03 electron. In our tests an imbalance of under 0.2 electron followed the gradient poorly.", "The gradients are those of the magnetic state, whose order, uneven filling of the orbitals or slight distortion can give a site a gradient or an asymmetry that the structure's symmetry forbids. Where it makes a site's atoms differ, the largest is given. Vzz runs from −0.89 to −0.85 at O3. An NQR line leaves out the hyperfine field of that order, which would split it.", "The remaining notes are on the crystal's structure and ground state.", "In its magnetic order, a distortion shifts atoms by up to 0.04 Å, which is averaged out in the structure that is given."]}, "run_times": {"this_property": ["r²SCAN+U single point with electric field gradients (28 atoms, 120 k-points, spin-polarised): 88 s on 16 vCPUs (AMD EPYC).", "r²SCAN+U single point (28 atoms, 120 k-points, spin-polarised): 96 s on 16 vCPUs (AMD EPYC).", "Together these used 49 vCPU-minutes."]}}